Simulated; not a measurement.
{"material": "amorphous In₀.₆Al₀.₄O₁.₅ on GaN", "family": "amorphous insulators on GaN and silicon carbide", "design": {"channel": "GaN", "host": "In", "guest": "Al", "share": 0.4, "nitrogen": 0}, "what": "one periodic stack of amorphous In₀.₆Al₀.₄O₁.₅ and GaN(0001), with two interfaces", "formula": "Al20Ga120In30H18N120O84", "method": "Quenched from the melt with the learned potential PET-MAD, and partly relaxed in r²SCAN with the channel's inner planes held. The barriers use this stack's line-up, HSE06 edges for the channel, and dielectric-dependent PBE0 edges for the vibrating glass. The channel is two mirrored halves, whose backs are capped with hydrogen and face each other across a gap.", "check_against_measurements": {"summary": "Barriers for holes were compared with 18 photoemission values from three groups, mostly of simple oxides on GaN. A change of insulator within one group's values was 0.63 eV off, against 1.03 eV for predicting no change, but among the metal oxides alone it was hardly better than predicting no change. Barriers for electrons failed the same check (1.6 eV off, no better than no change), and oxynitrides, the interface's own dipole and the other properties are unchecked.", "properties": {"barrier for holes": {"bar": "missed, with an error in a change of 0.63 eV, where 0.5 was allowed and predicting no change gives 1.03", "least_change_taken_as_resolved": "0.65 eV"}}, "failed": {"barrier for electrons": "an error in a change of 1.63 eV, against a bar of 0.50 and 1.60 for predicting no change"}}, "known_limit": "Against 12 measured cases on GaN and SiC, ten of this method's conduction edges were within about 0.8 eV, as often high as low. MgO's was about 3 eV too low, and that of an oxide of Al and Ti 1.5 eV too high. So a change in the barrier for electrons between insulators was no better than predicting none.", "caveats": ["By our own rule, a cell is partly crystallised if its cations' strongest Bragg peak is over half a perfect crystal's. Glassy ones have 0.15 to 0.4 of it, and some lie between.", "The hybrid's gaps of these glasses can miss those of real films by about 2 eV either way. Silica's is 9.9 eV against a measured 8.9 (Afanas'ev and Stesmans, 2000), and MgO's barriers on GaN are 2.3 eV for holes and 0.1 for electrons, against a measured 1.2 and 2.8 (Supardan and colleagues, 2019)."], "quench_ps": 13.8, "partly_crystallised": false, "strongest_bragg_peak_of_the_cations": 0.304, "barriers_ev": {"electrons": -0.462, "holes": 1.207}, "r2scan_gap_at_one_k_point_ev": 2.112, "largest_force_left_ev_angstrom": 0.103, "structure_from_learned_potential": {"lattice_angstrom": [[9.567, 5.524, 0.0], [-9.567, 5.524, 0.0], [0.0, 0.0, 46.692]], "sites_fractional": [["Ga", 0.0004, 0.5031, 0.6017], ["Ga", 0.1659, 0.8376, 0.6009], ["Ga", 0.9968, 0.9976, 0.6018], ["Ga", 0.1644, 0.333, 0.5999], ["Ga", 0.3332, 0.6666, 0.5992], ["Ga", 0.3299, 0.1642, 0.6008], ["Ga", 0.4976, 0.498, 0.5998], ["Ga", 0.6694, 0.8345, 0.601], ["Ga", 0.501, 0.0023, 0.6006], ["Ga", 0.6689, 0.3329, 0.6013], ["Ga", 0.8326, 0.6678, 0.601], ["Ga", 0.8319, 0.1681, 0.6007], ["N", 0.1674, 0.6708, 0.5873], ["N", 0.3336, 0.0001, 0.587], ["N", 0.1632, 0.1641, 0.5875], ["N", 0.3316, 0.4994, 0.5864], ["N", 0.502, 0.834, 0.5874], ["N", 0.4983, 0.3309, 0.5873], ["N", 0.6653, 0.6661, 0.5872], ["N", 0.8338, 0.0009, 0.5872], ["N", 0.6662, 0.166, 0.5866], ["N", 0.8345, 0.5024, 0.5875], ["N", 0.0001, 0.835, 0.5869], ["N", 0.9976, 0.3359, 0.587], ["Ga", 0.1663, 0.6672, 0.5455], ["Ga", 0.3334, 1.0, 0.5454], ["Ga", 0.166, 0.1658, 0.5456], ["Ga", 0.3332, 0.4997, 0.5449], ["Ga", 0.5008, 0.8338, 0.5454], ["Ga", 0.5, 0.3327, 0.5456], ["Ga", 0.6667, 0.6668, 0.5454], ["Ga", 0.8338, 0.0002, 0.5455], ["Ga", 0.6668, 0.1667, 0.5453], ["Ga", 0.8336, 0.5003, 0.5458], ["Ga", 0.0001, 0.8338, 0.5454], ["Ga", 0.9993, 0.3339, 0.5455], ["N", 0.0, 0.5, 0.5316], ["N", 0.1667, 0.8333, 0.5316], ["N", 0.0, 0.0, 0.5316], ["N", 0.1667, 0.3333, 0.5316], ["N", 0.3333, 0.6667, 0.5316], ["N", 0.3333, 0.1667, 0.5316], ["N", 0.5, 0.5, 0.5316], ["N", 0.6667, 0.8333, 0.5316], ["N", 0.5, 0.0, 0.5316], ["N", 0.6667, 0.3333, 0.5316], ["N", 0.8333, 0.6667, 0.5316], ["N", 0.8333, 0.1667, 0.5316], ["Ga", 0.0, 0.5, 0.4897], ["Ga", 0.1667, 0.8333, 0.4897], ["Ga", 0.0, 0.0, 0.4897], ["Ga", 0.1667, 0.3333, 0.4897], ["Ga", 0.3333, 0.6667, 0.4897], ["Ga", 0.3333, 0.1667, 0.4897], ["Ga", 0.5, 0.5, 0.4897], ["Ga", 0.6667, 0.8333, 0.4897], ["Ga", 0.5, 0.0, 0.4897], ["Ga", 0.6667, 0.3333, 0.4897], ["Ga", 0.8333, 0.6667, 0.4897], ["Ga", 0.8333, 0.1667, 0.4897], ["N", 0.1667, 0.6667, 0.4759], ["N", 0.3333, 1.0, 0.4759], ["N", 0.1667, 0.1667, 0.4759], ["N", 0.3333, 0.5, 0.4759], ["N", 0.5, 0.8333, 0.4759], ["N", 0.5, 0.3333, 0.4759], ["N", 0.6667, 0.6667, 0.4759], ["N", 0.8333, 1.0, 0.4759], ["N", 0.6667, 0.1667, 0.4759], ["N", 0.8333, 0.5, 0.4759], ["N", 0.0, 0.8333, 0.4759], ["N", 1.0, 0.3333, 0.4759], ["Ga", 0.1667, 0.6667, 0.434], ["Ga", 0.3333, 1.0, 0.434], ["Ga", 0.1667, 0.1667, 0.434], ["Ga", 0.3333, 0.5, 0.434], ["Ga", 0.5, 0.8333, 0.434], ["Ga", 0.5, 0.3333, 0.434], ["Ga", 0.6667, 0.6667, 0.434], ["Ga", 0.8333, 1.0, 0.434], ["Ga", 0.6667, 0.1667, 0.434], ["Ga", 0.8333, 0.5, 0.434], ["Ga", 0.0, 0.8333, 0.434], ["Ga", 1.0, 0.3333, 0.434], ["N", 0.0, 0.5, 0.4203], ["N", 0.1667, 0.8333, 0.4203], ["N", 0.0, 0.0, 0.4203], ["N", 0.1667, 0.3333, 0.4203], ["N", 0.3333, 0.6667, 0.4203], ["N", 0.3333, 0.1667, 0.4203], ["N", 0.5, 0.5, 0.4203], ["N", 0.6667, 0.8333, 0.4203], ["N", 0.5, 0.0, 0.4203], ["N", 0.6667, 0.3333, 0.4203], ["N", 0.8333, 0.6667, 0.4203], ["N", 0.8333, 0.1667, 0.4203], ["Ga", 0.0, 0.5, 0.3784], ["Ga", 0.1667, 0.8333, 0.3784], ["Ga", 0.0, 0.0, 0.3784], ["Ga", 0.1667, 0.3333, 0.3784], ["Ga", 0.3333, 0.6667, 0.3784], ["Ga", 0.3333, 0.1667, 0.3784], ["Ga", 0.5, 0.5, 0.3784], ["Ga", 0.6667, 0.8333, 0.3784], ["Ga", 0.5, 0.0, 0.3784], ["Ga", 0.6667, 0.3333, 0.3784], ["Ga", 0.8333, 0.6667, 0.3784], ["Ga", 0.8333, 0.1667, 0.3784], ["N", 0.1667, 0.6667, 0.3647], ["N", 0.3333, 1.0, 0.3647], ["N", 0.1667, 0.1667, 0.3647], ["N", 0.3333, 0.5, 0.3647], ["N", 0.5, 0.8333, 0.3647], ["N", 0.5, 0.3333, 0.3647], ["N", 0.6667, 0.6667, 0.3647], ["N", 0.8333, 1.0, 0.3647], ["N", 0.6667, 0.1667, 0.3647], ["N", 0.8333, 0.5, 0.3647], ["N", 0.0, 0.8333, 0.3647], ["N", 1.0, 0.3333, 0.3647], ["H", 0.3333, 1.0, 0.3429], ["H", 0.1667, 0.1667, 0.3429], ["H", 0.3333, 0.5, 0.3429], ["H", 0.5, 0.8333, 0.3429], ["H", 0.6667, 0.6667, 0.3429], ["H", 0.6667, 0.1667, 0.3429], ["H", 0.8333, 0.5, 0.3429], ["H", 0.0, 0.8333, 0.3429], ["H", 1.0, 0.3333, 0.3429], ["Ga", 0.0048, 0.4966, 0.0022], ["Ga", 0.1756, 0.8339, 0.9982], ["Ga", 0.0034, 0.9991, 0.0011], ["Ga", 0.1677, 0.3273, 0.0008], ["Ga", 0.3382, 0.6615, 0.0005], ["Ga", 0.3307, 0.1642, 0.0014], ["Ga", 0.5016, 0.4928, 0.9998], ["Ga", 0.668, 0.8273, 0.0005], ["Ga", 0.5043, 0.9964, 0.9989], ["Ga", 0.6725, 0.3318, 0.0004], ["Ga", 0.8397, 0.6644, 0.9999], ["Ga", 0.8335, 0.1592, 0.9978], ["N", 0.1727, 0.6664, 0.0133], ["N", 0.339, 0.9991, 0.0132], ["N", 0.1655, 0.1641, 0.0156], ["N", 0.3354, 0.4944, 0.0143], ["N", 0.5016, 0.8295, 0.0139], ["N", 0.5043, 0.3296, 0.0139], ["N", 0.6711, 0.6622, 0.0132], ["N", 0.8333, 0.9936, 0.0139], ["N", 0.6684, 0.1629, 0.0131], ["N", 0.8384, 0.4985, 0.0144], ["N", 0.0067, 0.8313, 0.0131], ["N", 0.9982, 0.326, 0.0138], ["Ga", 0.1679, 0.6675, 0.0554], ["Ga", 0.3344, 0.9998, 0.0551], ["Ga", 0.1663, 0.1666, 0.0564], ["Ga", 0.3336, 0.499, 0.0557], ["Ga", 0.5002, 0.8331, 0.0556], ["Ga", 0.5008, 0.3331, 0.0555], ["Ga", 0.6674, 0.6661, 0.0553], ["Ga", 0.8332, 0.9995, 0.0554], ["Ga", 0.6671, 0.166, 0.055], ["Ga", 0.8337, 0.4999, 0.0559], ["Ga", 0.0014, 0.8333, 0.0551], ["Ga", 0.9991, 0.3313, 0.0554], ["N", 0.0, 0.5, 0.0693], ["N", 0.1667, 0.8333, 0.0693], ["N", 0.0, 0.0, 0.0693], ["N", 0.1667, 0.3333, 0.0693], ["N", 0.3333, 0.6667, 0.0693], ["N", 0.3333, 0.1667, 0.0693], ["N", 0.5, 0.5, 0.0693], ["N", 0.6667, 0.8333, 0.0693], ["N", 0.5, 0.0, 0.0693], ["N", 0.6667, 0.3333, 0.0693], ["N", 0.8333, 0.6667, 0.0693], ["N", 0.8333, 0.1667, 0.0693], ["Ga", 0.0, 0.5, 0.1112], ["Ga", 0.1667, 0.8333, 0.1112], ["Ga", 0.0, 0.0, 0.1112], ["Ga", 0.1667, 0.3333, 0.1112], ["Ga", 0.3333, 0.6667, 0.1112], ["Ga", 0.3333, 0.1667, 0.1112], ["Ga", 0.5, 0.5, 0.1112], ["Ga", 0.6667, 0.8333, 0.1112], ["Ga", 0.5, 0.0, 0.1112], ["Ga", 0.6667, 0.3333, 0.1112], ["Ga", 0.8333, 0.6667, 0.1112], ["Ga", 0.8333, 0.1667, 0.1112], ["N", 0.1667, 0.6667, 0.125], ["N", 0.3333, 1.0, 0.125], ["N", 0.1667, 0.1667, 0.125], ["N", 0.3333, 0.5, 0.125], ["N", 0.5, 0.8333, 0.125], ["N", 0.5, 0.3333, 0.125], ["N", 0.6667, 0.6667, 0.125], ["N", 0.8333, 1.0, 0.125], ["N", 0.6667, 0.1667, 0.125], ["N", 0.8333, 0.5, 0.125], ["N", 0.0, 0.8333, 0.125], ["N", 1.0, 0.3333, 0.125], ["Ga", 0.1667, 0.6667, 0.1669], ["Ga", 0.3333, 1.0, 0.1669], ["Ga", 0.1667, 0.1667, 0.1669], ["Ga", 0.3333, 0.5, 0.1669], ["Ga", 0.5, 0.8333, 0.1669], ["Ga", 0.5, 0.3333, 0.1669], ["Ga", 0.6667, 0.6667, 0.1669], ["Ga", 0.8333, 1.0, 0.1669], ["Ga", 0.6667, 0.1667, 0.1669], ["Ga", 0.8333, 0.5, 0.1669], ["Ga", 0.0, 0.8333, 0.1669], ["Ga", 1.0, 0.3333, 0.1669], ["N", 0.0, 0.5, 0.1806], ["N", 0.1667, 0.8333, 0.1806], ["N", 0.0, 0.0, 0.1806], ["N", 0.1667, 0.3333, 0.1806], ["N", 0.3333, 0.6667, 0.1806], ["N", 0.3333, 0.1667, 0.1806], ["N", 0.5, 0.5, 0.1806], ["N", 0.6667, 0.8333, 0.1806], ["N", 0.5, 0.0, 0.1806], ["N", 0.6667, 0.3333, 0.1806], ["N", 0.8333, 0.6667, 0.1806], ["N", 0.8333, 0.1667, 0.1806], ["Ga", 0.0, 0.5, 0.2225], ["Ga", 0.1667, 0.8333, 0.2225], ["Ga", 0.0, 0.0, 0.2225], ["Ga", 0.1667, 0.3333, 0.2225], ["Ga", 0.3333, 0.6667, 0.2225], ["Ga", 0.3333, 0.1667, 0.2225], ["Ga", 0.5, 0.5, 0.2225], ["Ga", 0.6667, 0.8333, 0.2225], ["Ga", 0.5, 0.0, 0.2225], ["Ga", 0.6667, 0.3333, 0.2225], ["Ga", 0.8333, 0.6667, 0.2225], ["Ga", 0.8333, 0.1667, 0.2225], ["N", 0.1667, 0.6667, 0.2362], ["N", 0.3333, 1.0, 0.2362], ["N", 0.1667, 0.1667, 0.2362], ["N", 0.3333, 0.5, 0.2362], ["N", 0.5, 0.8333, 0.2362], ["N", 0.5, 0.3333, 0.2362], ["N", 0.6667, 0.6667, 0.2362], ["N", 0.8333, 1.0, 0.2362], ["N", 0.6667, 0.1667, 0.2362], ["N", 0.8333, 0.5, 0.2362], ["N", 0.0, 0.8333, 0.2362], ["N", 1.0, 0.3333, 0.2362], ["H", 0.3333, 1.0, 0.258], ["H", 0.1667, 0.1667, 0.258], ["H", 0.3333, 0.5, 0.258], ["H", 0.5, 0.8333, 0.258], ["H", 0.6667, 0.6667, 0.258], ["H", 0.6667, 0.1667, 0.258], ["H", 0.8333, 0.5, 0.258], ["H", 0.0, 0.8333, 0.258], ["H", 1.0, 0.3333, 0.258], ["O", 0.2206, 0.7371, 0.8583], ["O", 0.1491, 0.3346, 0.9613], ["O", 0.0305, 0.6824, 0.7942], ["O", 0.097, 0.8223, 0.9019], ["O", 0.8171, 0.0002, 0.6912], ["O", 0.3237, 0.0817, 0.7066], ["O", 0.9231, 0.6406, 0.8544], ["Al", 0.8252, 0.8235, 0.6616], ["In", 0.4423, 0.6532, 0.8207], ["O", 0.4959, 0.8144, 0.685], ["In", 0.4869, 0.2918, 0.9398], ["O", 0.6629, 0.7445, 0.8103], ["Al", 0.8578, 0.4963, 0.9471], ["O", 0.3855, 0.452, 0.8037], ["O", 0.4572, 0.017, 0.8584], ["O", 0.0234, 0.5323, 0.6411], ["Al", 0.5535, 0.1705, 0.8377], ["O", 0.4964, 0.9936, 0.6403], ["O", 0.1676, 0.0526, 0.8555], ["In", 0.761, 0.4576, 0.8776], ["In", 0.0674, 0.595, 0.8306], ["Al", 0.4284, 0.2461, 0.7251], ["In", 0.9862, 0.1655, 0.6634], ["In", 0.1715, 0.0236, 0.6708], ["O", 0.9806, 0.9857, 0.6425], ["In", 0.3907, 0.7064, 0.7235], ["O", 0.6358, 0.5312, 0.8568], ["In", 0.1626, 0.314, 0.7198], ["O", 0.8416, 0.065, 0.8556], ["O", 0.7948, 0.8628, 0.7432], ["O", 0.3407, 0.3194, 0.743], ["O", 0.5544, 0.2227, 0.7449], ["O", 0.0164, 0.3443, 0.6917], ["O", 0.1688, 0.855, 0.6417], ["Al", 0.627, 0.7939, 0.886], ["In", 0.0118, 0.8451, 0.9387], ["Al", 0.1638, 0.4895, 0.948], ["In", 0.0579, 0.5194, 0.7694], ["Al", 0.3201, 0.7915, 0.7841], ["O", 0.0518, 0.8694, 0.7464], ["O", 0.6315, 0.8063, 0.9605], ["O", 0.1817, 0.5069, 0.9113], ["In", 0.338, 0.1071, 0.8808], ["O", 0.9059, 0.5194, 0.9114], ["O", 0.1676, 0.1176, 0.7921], ["Al", 0.6969, 0.5449, 0.7016], ["In", 0.466, 0.4527, 0.884], ["O", 0.3111, 0.1881, 0.9639], ["Al", 0.5756, 0.0864, 0.7299], ["O", 0.5051, 0.4997, 0.9605], ["O", 0.3339, 0.6266, 0.9604], ["O", 0.4838, 0.4851, 0.6392], ["O", 0.1794, 0.7453, 0.6931], ["In", 0.7741, 0.6357, 0.8247], ["In", 0.6667, 0.6719, 0.7666], ["Al", 0.814, 0.0188, 0.7296], ["O", 0.4366, 0.9181, 0.7295], ["O", 0.8742, 0.3994, 0.7458], ["O", 0.8039, 0.1156, 0.9603], ["O", 0.1687, 0.4059, 0.7605], ["In", 0.1358, 0.1753, 0.9334], ["O", 0.6958, 0.3601, 0.9611], ["O", 0.3141, 0.5284, 0.6953], ["O", 0.2858, 0.4157, 0.8623], ["In", 0.7214, 0.3494, 0.7776], ["O", 0.9774, 0.1513, 0.7403], ["In", 0.9955, 0.8647, 0.868], ["O", 0.8235, 0.1576, 0.64], ["O", 0.7042, 0.9534, 0.9082], ["O", 0.0222, 0.2266, 0.8999], ["In", 0.5022, 0.6475, 0.664], ["O", 0.6707, 0.3278, 0.6397], ["Al", 0.9016, 0.8041, 0.7262], ["O", 0.8733, 0.6576, 0.9605], ["O", 0.0307, 0.4405, 0.8626], ["In", 0.503, 0.3203, 0.6568], ["In", 0.6609, 0.0088, 0.6655], ["Al", 0.8003, 0.9173, 0.8302], ["O", 0.5072, 0.968, 0.9587], ["O", 0.2339, 0.6937, 0.7511], ["O", 0.0145, 0.4987, 0.9618], ["O", 0.5373, 0.3817, 0.6997], ["O", 0.6897, 0.5134, 0.7886], ["O", 0.5314, 0.6484, 0.9088], ["In", 0.0977, 0.9031, 0.7917], ["In", 0.2364, 0.8884, 0.7324], ["O", 0.2022, 0.8525, 0.9585], ["In", 0.0182, 0.1728, 0.783], ["O", 0.147, 0.329, 0.6385], ["O", 0.4655, 0.6124, 0.7531], ["O", 0.8024, 0.0314, 0.8012], ["O", 0.0163, 0.0046, 0.9621], ["Al", 0.3911, 0.8458, 0.8705], ["O", 0.324, 0.1569, 0.6407], ["O", 0.2521, 0.6371, 0.8059], ["O", 0.4419, 0.2424, 0.8443], ["O", 0.6852, 0.68, 0.6842], ["O", 0.9304, 0.8641, 0.8215], ["O", 0.4119, 0.0869, 0.9199], ["O", 0.6822, 0.8343, 0.6412], ["O", 0.7733, 0.8214, 0.8655], ["O", 0.3537, 0.8176, 0.9079], ["Al", 0.8826, 0.054, 0.892], ["O", 0.6205, 0.153, 0.8028], ["O", 0.3162, 0.2662, 0.9077], ["O", 0.1473, 0.18, 0.6882], ["O", 0.9756, 0.9741, 0.9065], ["O", 0.6663, 0.1525, 0.6974], ["O", 0.6947, 0.0555, 0.7502], ["O", 0.9618, 0.8405, 0.6893], ["Al", 0.4978, 0.6414, 0.9457], ["In", 0.888, 0.2582, 0.8373], ["In", 0.9938, 0.6764, 0.6655], ["Al", 0.3578, 0.9254, 0.9359], ["Al", 0.6458, 0.0158, 0.7876], ["In", 0.117, 0.6471, 0.8965], ["O", 0.72, 0.2822, 0.8534], ["O", 0.8275, 0.5151, 0.6878], ["Al", 0.3436, 0.4438, 0.7677], ["In", 0.2571, 0.2516, 0.8291], ["O", 0.2912, 0.9309, 0.7794], ["O", 0.9121, 0.4014, 0.8036], ["In", 0.8384, 0.3489, 0.7029], ["O", 0.8499, 0.7009, 0.6396], ["O", 0.5011, 0.7771, 0.8597], ["O", 0.4968, 0.8525, 0.7927], ["O", 0.3346, 0.6631, 0.6394], ["Al", 0.1348, 0.3868, 0.882], ["Al", 0.666, 0.9719, 0.945], ["O", 0.6014, 0.4034, 0.9063], ["In", 0.1651, 0.4929, 0.6626], ["O", 0.0738, 0.273, 0.8213], ["O", 0.7734, 0.6257, 0.7339], ["In", 0.3339, 0.8346, 0.6622]]}, "structure_after_r2scan": {"lattice_angstrom": [[9.567, 5.524, 0.0], [-9.567, 5.524, 0.0], [0.0, 0.0, 46.692]], "sites_fractional": [["Ga", 0.999, 0.5049, 0.6016], ["Ga", 0.1643, 0.8393, 0.6009], ["Ga", 0.9954, 0.9997, 0.6018], ["Ga", 0.163, 0.3345, 0.6001], ["Ga", 0.3316, 0.6683, 0.5992], ["Ga", 0.329, 0.1661, 0.601], ["Ga", 0.4963, 0.5001, 0.6], ["Ga", 0.6679, 0.8365, 0.6009], ["Ga", 0.4993, 0.0036, 0.6004], ["Ga", 0.6671, 0.3345, 0.6015], ["Ga", 0.8313, 0.6693, 0.6008], ["Ga", 0.8302, 0.1694, 0.6004], ["N", 0.1662, 0.6725, 0.5873], ["N", 0.332, 0.0019, 0.5871], ["N", 0.1623, 0.166, 0.5877], ["N", 0.3302, 0.501, 0.5866], ["N", 0.5006, 0.8355, 0.5874], ["N", 0.4968, 0.3329, 0.5874], ["N", 0.664, 0.6679, 0.5872], ["N", 0.8326, 0.0024, 0.587], ["N", 0.6645, 0.1678, 0.5866], ["N", 0.8331, 0.5036, 0.5876], ["N", 0.9989, 0.8369, 0.5869], ["N", 0.9965, 0.3375, 0.5871], ["Ga", 0.1662, 0.6674, 0.5454], ["Ga", 0.3332, 0.0002, 0.5453], ["Ga", 0.1659, 0.1661, 0.5457], ["Ga", 0.333, 0.4999, 0.545], ["Ga", 0.5007, 0.8339, 0.5454], ["Ga", 0.4997, 0.3329, 0.5456], ["Ga", 0.6666, 0.667, 0.5454], ["Ga", 0.8337, 0.0004, 0.5454], ["Ga", 0.6666, 0.167, 0.5453], ["Ga", 0.8335, 0.5004, 0.5457], ["Ga", 0.0, 0.8341, 0.5454], ["Ga", 0.9992, 0.3341, 0.5455], ["N", 0.0, 0.5, 0.5316], ["N", 0.1667, 0.8333, 0.5316], ["N", 0.0, 0.0, 0.5316], ["N", 0.1667, 0.3333, 0.5316], ["N", 0.3333, 0.6667, 0.5316], ["N", 0.3333, 0.1667, 0.5316], ["N", 0.5, 0.5, 0.5316], ["N", 0.6667, 0.8333, 0.5316], ["N", 0.5, 0.0, 0.5316], ["N", 0.6667, 0.3333, 0.5316], ["N", 0.8333, 0.6667, 0.5316], ["N", 0.8333, 0.1667, 0.5316], ["Ga", 0.0, 0.5, 0.4897], ["Ga", 0.1667, 0.8333, 0.4897], ["Ga", 0.0, 0.0, 0.4897], ["Ga", 0.1667, 0.3333, 0.4897], ["Ga", 0.3333, 0.6667, 0.4897], ["Ga", 0.3333, 0.1667, 0.4897], ["Ga", 0.5, 0.5, 0.4897], ["Ga", 0.6667, 0.8333, 0.4897], ["Ga", 0.5, 0.0, 0.4897], ["Ga", 0.6667, 0.3333, 0.4897], ["Ga", 0.8333, 0.6667, 0.4897], ["Ga", 0.8333, 0.1667, 0.4897], ["N", 0.1667, 0.6667, 0.4759], ["N", 0.3333, 1.0, 0.4759], ["N", 0.1667, 0.1667, 0.4759], ["N", 0.3333, 0.5, 0.4759], ["N", 0.5, 0.8333, 0.4759], ["N", 0.5, 0.3333, 0.4759], ["N", 0.6667, 0.6667, 0.4759], ["N", 0.8333, 1.0, 0.4759], ["N", 0.6667, 0.1667, 0.4759], ["N", 0.8333, 0.5, 0.4759], ["N", 0.0, 0.8333, 0.4759], ["N", 1.0, 0.3333, 0.4759], ["Ga", 0.1667, 0.6667, 0.434], ["Ga", 0.3333, 1.0, 0.434], ["Ga", 0.1667, 0.1667, 0.434], ["Ga", 0.3333, 0.5, 0.434], ["Ga", 0.5, 0.8333, 0.434], ["Ga", 0.5, 0.3333, 0.434], ["Ga", 0.6667, 0.6667, 0.434], ["Ga", 0.8333, 1.0, 0.434], ["Ga", 0.6667, 0.1667, 0.434], ["Ga", 0.8333, 0.5, 0.434], ["Ga", 0.0, 0.8333, 0.434], ["Ga", 1.0, 0.3333, 0.434], ["N", 0.0, 0.5, 0.4203], ["N", 0.1667, 0.8333, 0.4203], ["N", 0.0, 0.0, 0.4203], ["N", 0.1667, 0.3333, 0.4203], ["N", 0.3333, 0.6667, 0.4203], ["N", 0.3333, 0.1667, 0.4203], ["N", 0.5, 0.5, 0.4203], ["N", 0.6667, 0.8333, 0.4203], ["N", 0.5, 0.0, 0.4203], ["N", 0.6667, 0.3333, 0.4203], ["N", 0.8333, 0.6667, 0.4203], ["N", 0.8333, 0.1667, 0.4203], ["Ga", 0.0, 0.5, 0.3784], ["Ga", 0.1667, 0.8333, 0.3784], ["Ga", 0.0, 0.0, 0.3784], ["Ga", 0.1667, 0.3333, 0.3784], ["Ga", 0.3333, 0.6667, 0.3784], ["Ga", 0.3333, 0.1667, 0.3784], ["Ga", 0.5, 0.5, 0.3784], ["Ga", 0.6667, 0.8333, 0.3784], ["Ga", 0.5, 0.0, 0.3784], ["Ga", 0.6667, 0.3333, 0.3784], ["Ga", 0.8333, 0.6667, 0.3784], ["Ga", 0.8333, 0.1667, 0.3784], ["N", 0.1667, 0.6667, 0.3647], ["N", 0.3333, 1.0, 0.3647], ["N", 0.1667, 0.1667, 0.3647], ["N", 0.3333, 0.5, 0.3647], ["N", 0.5, 0.8333, 0.3647], ["N", 0.5, 0.3333, 0.3647], ["N", 0.6667, 0.6667, 0.3647], ["N", 0.8333, 1.0, 0.3647], ["N", 0.6667, 0.1667, 0.3647], ["N", 0.8333, 0.5, 0.3647], ["N", 0.0, 0.8333, 0.3647], ["N", 1.0, 0.3333, 0.3647], ["H", 0.3333, 1.0, 0.3429], ["H", 0.1667, 0.1667, 0.3429], ["H", 0.3333, 0.5, 0.3429], ["H", 0.5, 0.8333, 0.3429], ["H", 0.6667, 0.6667, 0.3429], ["H", 0.6667, 0.1667, 0.3429], ["H", 0.8333, 0.5, 0.3429], ["H", 0.0, 0.8333, 0.3429], ["H", 1.0, 0.3333, 0.3429], ["Ga", 0.003, 0.498, 0.0022], ["Ga", 0.1744, 0.8355, 0.9981], ["Ga", 0.0026, 0.001, 0.0012], ["Ga", 0.1667, 0.3296, 0.0007], ["Ga", 0.3367, 0.6633, 0.0007], ["Ga", 0.3296, 0.1661, 0.0012], ["Ga", 0.5005, 0.4949, 0.9998], ["Ga", 0.6668, 0.829, 0.0005], ["Ga", 0.5027, 0.9979, 0.9992], ["Ga", 0.6713, 0.3331, 0.0003], ["Ga", 0.8386, 0.6664, 0.0002], ["Ga", 0.8321, 0.1605, 0.9979], ["N", 0.1713, 0.6678, 0.0132], ["N", 0.3378, 0.0008, 0.0131], ["N", 0.1649, 0.1664, 0.0155], ["N", 0.3344, 0.4964, 0.0143], ["N", 0.5005, 0.831, 0.0139], ["N", 0.5034, 0.3315, 0.0137], ["N", 0.6701, 0.6641, 0.0132], ["N", 0.8324, 0.9949, 0.0139], ["N", 0.6674, 0.1645, 0.0131], ["N", 0.8372, 0.5, 0.0144], ["N", 0.0063, 0.8333, 0.0131], ["N", 0.9972, 0.3279, 0.0137], ["Ga", 0.1678, 0.6677, 0.0554], ["Ga", 0.3342, 1.0, 0.0551], ["Ga", 0.1663, 0.167, 0.0564], ["Ga", 0.3334, 0.4992, 0.0557], ["Ga", 0.5, 0.8333, 0.0556], ["Ga", 0.5006, 0.3333, 0.0554], ["Ga", 0.6672, 0.6664, 0.0553], ["Ga", 0.8332, 0.9997, 0.0554], ["Ga", 0.6669, 0.1662, 0.055], ["Ga", 0.8335, 0.5, 0.0559], ["Ga", 0.0013, 0.8334, 0.0552], ["Ga", 0.999, 0.3315, 0.0554], ["N", 0.0, 0.5, 0.0693], ["N", 0.1667, 0.8333, 0.0693], ["N", 0.0, 0.0, 0.0693], ["N", 0.1667, 0.3333, 0.0693], ["N", 0.3333, 0.6667, 0.0693], ["N", 0.3333, 0.1667, 0.0693], ["N", 0.5, 0.5, 0.0693], ["N", 0.6667, 0.8333, 0.0693], ["N", 0.5, 0.0, 0.0693], ["N", 0.6667, 0.3333, 0.0693], ["N", 0.8333, 0.6667, 0.0693], ["N", 0.8333, 0.1667, 0.0693], ["Ga", 0.0, 0.5, 0.1112], ["Ga", 0.1667, 0.8333, 0.1112], ["Ga", 0.0, 0.0, 0.1112], ["Ga", 0.1667, 0.3333, 0.1112], ["Ga", 0.3333, 0.6667, 0.1112], ["Ga", 0.3333, 0.1667, 0.1112], ["Ga", 0.5, 0.5, 0.1112], ["Ga", 0.6667, 0.8333, 0.1112], ["Ga", 0.5, 0.0, 0.1112], ["Ga", 0.6667, 0.3333, 0.1112], ["Ga", 0.8333, 0.6667, 0.1112], ["Ga", 0.8333, 0.1667, 0.1112], ["N", 0.1667, 0.6667, 0.125], ["N", 0.3333, 1.0, 0.125], ["N", 0.1667, 0.1667, 0.125], ["N", 0.3333, 0.5, 0.125], ["N", 0.5, 0.8333, 0.125], ["N", 0.5, 0.3333, 0.125], ["N", 0.6667, 0.6667, 0.125], ["N", 0.8333, 1.0, 0.125], ["N", 0.6667, 0.1667, 0.125], ["N", 0.8333, 0.5, 0.125], ["N", 0.0, 0.8333, 0.125], ["N", 1.0, 0.3333, 0.125], ["Ga", 0.1667, 0.6667, 0.1669], ["Ga", 0.3333, 1.0, 0.1669], ["Ga", 0.1667, 0.1667, 0.1669], ["Ga", 0.3333, 0.5, 0.1669], ["Ga", 0.5, 0.8333, 0.1669], ["Ga", 0.5, 0.3333, 0.1669], ["Ga", 0.6667, 0.6667, 0.1669], ["Ga", 0.8333, 1.0, 0.1669], ["Ga", 0.6667, 0.1667, 0.1669], ["Ga", 0.8333, 0.5, 0.1669], ["Ga", 0.0, 0.8333, 0.1669], ["Ga", 1.0, 0.3333, 0.1669], ["N", 0.0, 0.5, 0.1806], ["N", 0.1667, 0.8333, 0.1806], ["N", 0.0, 0.0, 0.1806], ["N", 0.1667, 0.3333, 0.1806], ["N", 0.3333, 0.6667, 0.1806], ["N", 0.3333, 0.1667, 0.1806], ["N", 0.5, 0.5, 0.1806], ["N", 0.6667, 0.8333, 0.1806], ["N", 0.5, 0.0, 0.1806], ["N", 0.6667, 0.3333, 0.1806], ["N", 0.8333, 0.6667, 0.1806], ["N", 0.8333, 0.1667, 0.1806], ["Ga", 0.0, 0.5, 0.2225], ["Ga", 0.1667, 0.8333, 0.2225], ["Ga", 0.0, 0.0, 0.2225], ["Ga", 0.1667, 0.3333, 0.2225], ["Ga", 0.3333, 0.6667, 0.2225], ["Ga", 0.3333, 0.1667, 0.2225], ["Ga", 0.5, 0.5, 0.2225], ["Ga", 0.6667, 0.8333, 0.2225], ["Ga", 0.5, 0.0, 0.2225], ["Ga", 0.6667, 0.3333, 0.2225], ["Ga", 0.8333, 0.6667, 0.2225], ["Ga", 0.8333, 0.1667, 0.2225], ["N", 0.1667, 0.6667, 0.2362], ["N", 0.3333, 1.0, 0.2362], ["N", 0.1667, 0.1667, 0.2362], ["N", 0.3333, 0.5, 0.2362], ["N", 0.5, 0.8333, 0.2362], ["N", 0.5, 0.3333, 0.2362], ["N", 0.6667, 0.6667, 0.2362], ["N", 0.8333, 1.0, 0.2362], ["N", 0.6667, 0.1667, 0.2362], ["N", 0.8333, 0.5, 0.2362], ["N", 0.0, 0.8333, 0.2362], ["N", 1.0, 0.3333, 0.2362], ["H", 0.3333, 1.0, 0.258], ["H", 0.1667, 0.1667, 0.258], ["H", 0.3333, 0.5, 0.258], ["H", 0.5, 0.8333, 0.258], ["H", 0.6667, 0.6667, 0.258], ["H", 0.6667, 0.1667, 0.258], ["H", 0.8333, 0.5, 0.258], ["H", 0.0, 0.8333, 0.258], ["H", 1.0, 0.3333, 0.258], ["O", 0.2131, 0.7442, 0.8586], ["O", 0.1473, 0.3391, 0.9612], ["O", 0.0278, 0.6945, 0.7944], ["O", 0.0962, 0.8348, 0.9015], ["O", 0.812, 0.0143, 0.6923], ["O", 0.3201, 0.0915, 0.7068], ["O", 0.9147, 0.6505, 0.8547], ["Al", 0.8223, 0.8256, 0.6607], ["In", 0.4337, 0.661, 0.8206], ["O", 0.4921, 0.8198, 0.6851], ["In", 0.4854, 0.2958, 0.9395], ["O", 0.6537, 0.7558, 0.8099], ["Al", 0.8547, 0.5009, 0.9471], ["O", 0.3772, 0.4598, 0.8042], ["O", 0.448, 0.0223, 0.858], ["O", 0.0215, 0.5375, 0.641], ["Al", 0.5445, 0.1791, 0.8382], ["O", 0.4926, 0.9961, 0.64], ["O", 0.158, 0.0569, 0.8553], ["In", 0.7551, 0.4661, 0.8778], ["In", 0.0582, 0.6033, 0.8311], ["Al", 0.4228, 0.2558, 0.7254], ["In", 0.9807, 0.1702, 0.6639], ["In", 0.1674, 0.0304, 0.6708], ["O", 0.9773, 0.9902, 0.6425], ["In", 0.3835, 0.7145, 0.7237], ["O", 0.6247, 0.532, 0.8563], ["In", 0.1554, 0.3204, 0.7202], ["O", 0.8324, 0.0705, 0.8565], ["O", 0.7884, 0.8733, 0.7434], ["O", 0.3352, 0.329, 0.7432], ["O", 0.5486, 0.2325, 0.7452], ["O", 0.0113, 0.3512, 0.6919], ["O", 0.1657, 0.8592, 0.6416], ["Al", 0.6185, 0.7979, 0.8859], ["In", 0.0076, 0.8483, 0.9387], ["Al", 0.1602, 0.4934, 0.948], ["In", 0.0519, 0.5289, 0.7699], ["Al", 0.3101, 0.8007, 0.7848], ["O", 0.0458, 0.8813, 0.7463], ["O", 0.6279, 0.8088, 0.9604], ["O", 0.1747, 0.5127, 0.9113], ["In", 0.3253, 0.106, 0.8812], ["O", 0.9025, 0.5296, 0.9113], ["O", 0.1613, 0.1291, 0.7925], ["Al", 0.694, 0.5531, 0.7019], ["In", 0.4584, 0.4555, 0.8841], ["O", 0.3102, 0.1905, 0.9637], ["Al", 0.5679, 0.096, 0.7298], ["O", 0.5011, 0.503, 0.9605], ["O", 0.3304, 0.6296, 0.9604], ["O", 0.4829, 0.4903, 0.6395], ["O", 0.1751, 0.7516, 0.6934], ["In", 0.7632, 0.6483, 0.8255], ["In", 0.6608, 0.6827, 0.7666], ["Al", 0.8068, 0.03, 0.7305], ["O", 0.4299, 0.9271, 0.7285], ["O", 0.868, 0.4097, 0.7461], ["O", 0.801, 0.1168, 0.9603], ["O", 0.1626, 0.4153, 0.7609], ["In", 0.1316, 0.1792, 0.9335], ["O", 0.6938, 0.3625, 0.9609], ["O", 0.3086, 0.5347, 0.6958], ["O", 0.277, 0.4204, 0.863], ["In", 0.7155, 0.361, 0.7781], ["O", 0.9696, 0.1624, 0.7412], ["In", 0.9863, 0.8714, 0.8681], ["O", 0.819, 0.1592, 0.6396], ["O", 0.6956, 0.9569, 0.9082], ["O", 0.0155, 0.2327, 0.9004], ["In", 0.4984, 0.6526, 0.6643], ["O", 0.6684, 0.3323, 0.6399], ["Al", 0.8956, 0.8151, 0.7261], ["O", 0.8705, 0.6614, 0.9607], ["O", 0.0208, 0.4468, 0.863], ["In", 0.5014, 0.3251, 0.6575], ["In", 0.6561, 0.0157, 0.666], ["Al", 0.7914, 0.927, 0.8302], ["O", 0.5039, 0.972, 0.9588], ["O", 0.2276, 0.7033, 0.7515], ["O", 0.011, 0.502, 0.9616], ["O", 0.5336, 0.3908, 0.7001], ["O", 0.6842, 0.5254, 0.789], ["O", 0.5241, 0.6525, 0.9086], ["In", 0.0908, 0.9145, 0.7919], ["In", 0.2296, 0.897, 0.7325], ["O", 0.1995, 0.856, 0.9582], ["In", 0.0119, 0.1852, 0.7838], ["O", 0.1431, 0.3321, 0.6388], ["O", 0.4587, 0.6216, 0.7535], ["O", 0.793, 0.0453, 0.8023], ["O", 0.0165, 0.0086, 0.9622], ["Al", 0.3844, 0.8523, 0.8704], ["O", 0.3221, 0.1616, 0.6409], ["O", 0.2435, 0.6448, 0.8062], ["O", 0.4318, 0.2488, 0.8455], ["O", 0.683, 0.6867, 0.6839], ["O", 0.9217, 0.8753, 0.821], ["O", 0.4119, 0.0925, 0.9194], ["O", 0.6799, 0.8384, 0.6412], ["O", 0.7625, 0.823, 0.8648], ["O", 0.3484, 0.8226, 0.9079], ["Al", 0.8749, 0.0613, 0.8928], ["O", 0.611, 0.1644, 0.8031], ["O", 0.3108, 0.2677, 0.9076], ["O", 0.1399, 0.1839, 0.689], ["O", 0.964, 0.9765, 0.9067], ["O", 0.6581, 0.1615, 0.6973], ["O", 0.6862, 0.0658, 0.7506], ["O", 0.9567, 0.847, 0.6892], ["Al", 0.4938, 0.6446, 0.9457], ["In", 0.8774, 0.2637, 0.8377], ["In", 0.9911, 0.6811, 0.6656], ["Al", 0.3558, 0.9314, 0.936], ["Al", 0.6359, 0.027, 0.7881], ["In", 0.1136, 0.6564, 0.8971], ["O", 0.7105, 0.2875, 0.8544], ["O", 0.8246, 0.5229, 0.6884], ["Al", 0.3373, 0.4526, 0.768], ["In", 0.2487, 0.2594, 0.8298], ["O", 0.2839, 0.9417, 0.7793], ["O", 0.9045, 0.4103, 0.804], ["In", 0.8331, 0.3552, 0.7034], ["O", 0.8476, 0.7033, 0.6393], ["O", 0.4936, 0.7833, 0.8596], ["O", 0.4873, 0.8635, 0.7931], ["O", 0.3318, 0.667, 0.6395], ["Al", 0.1253, 0.3925, 0.8821], ["Al", 0.6612, 0.9743, 0.9452], ["O", 0.6011, 0.42, 0.9074], ["In", 0.1619, 0.497, 0.6627], ["O", 0.0644, 0.2793, 0.8226], ["O", 0.7685, 0.6367, 0.7341], ["In", 0.3301, 0.8391, 0.6623]]}, "definitions": "The barrier for holes is the channel's valence edge less the insulator's, and that for electrons is the insulator's conduction edge less the channel's. By our own rule, the glass's valence edge passes over one filled level for every 20 anions, which in oxides usually puts it 0.2 to 0.7 eV under the highest, and with nitrogen can put it further. Its conduction edge passes over up to as many empty levels that are spread over fewer than ten atoms.", "run_times": ["r²SCAN and HSE06 on the channel's crystal (4 atoms): 11 s on 16 vCPUs (Intel Xeon).", "melt, quench and vibrations of the glass with PET-MAD, 6 runs (120 atoms): 2,015 to 5,563 s each on 4 vCPUs (AMD EPYC).", "r²SCAN relaxation of the glass in the DFT code, 6 runs (120 atoms): 135 to 402 s each on 16 vCPUs (Intel Xeon).", "levels of the glass in the DFT code, once with HSE06 and twice with dielectric-dependent PBE0, 6 runs (120 atoms): 400 to 632 s each on 16 vCPUs (Intel Xeon).", "melt and quench of the insulator on the channel with PET-MAD, 10 runs (302 atoms): 809 to 1,799 s each on 16 vCPUs (AMD EPYC, Intel Xeon).", "r²SCAN relaxation of the stack in the DFT code, 10 runs (392 atoms): 377 to 898 s each on 16 vCPUs (Intel Xeon)."]}